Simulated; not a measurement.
{"formula": "Ca3TeO6", "space_group": "R-3", "property": "lattice thermal conductivity", "of": {"temperature_K": 600}, "method": {"name": "the phonons' Boltzmann equation with three-phonon, four-phonon and isotope scattering, and wave-like tunnelling between branches, on forces from r²SCAN", "program": "The DFT code, phono3py 4.13 and FourPhonon 1.3, with our own scripts for the force constants", "known_error": "In our tests near 300 K, some in PBEsol, crystals that were too anharmonic for this method or had imaginary modes came out at 0.3 to 4 times the measured value."}, "notes": ["The crystal is taken as perfectly ordered, and any mixing of its elements on one kind of site, as in a solid solution, would usually lower the conductivity, and greatly if their masses differ widely.", "An element's sites are numbered in the order in which the structure lists them.", "Wavevectors q are in the reciprocal axes of the conventional cell.", "The values leave out spin–orbit coupling.", "The remaining notes are on the crystal's structure and ground state.", "The gap in r²SCAN is typically 20 to 30% too narrow, by our tests."], "caution": "Some of these results are doubtful; see the notes after them.", "values": {"conductivity_W_per_m_K": null}, "structure": {"cell": {"a": 5.771, "c": 13.804}, "sites": [["Ca", "3a", 0, 0, 0], ["Ca", "6c", 0, 0, 0.2691], ["Te", "3b", 0, 0, 0.5], ["O", "18f", 0.0421, 0.2887, 0.5821]], "relaxed_in": "r²SCAN", "starting_structure": "a calculated one from the Alexandria database"}, "ground_state": {"method": "r²SCAN", "program": "dft", "energy_above_hull_meV_per_atom": 30, "magnetic_order": "none"}, "notes_on_the_results": {"notes": ["The conductivity isn't settled, since at 600 K the calculated widths of its phonons are on average 9.9% of their frequencies, and we trust this perturbation theory only up to 8%. Without four-phonon scattering, whose calculated rates are unsure once they are so high, the mean width would be 6.5%. The fitted force constants give no imaginary phonon.", "The solution itself came to 2.00 W/(m K), as a mean over directions. That and the figures below may be far off, and count as no values. In our tests, crystals that were too anharmonic mostly came out at 0.4 to 0.9 times their measured conductivities, but CuI at 4 times. The force constants were fitted to the forces in 142 randomly displaced supercells, with Born charges found by perturbation theory with r²SCAN.", "By direction, the solution came to 2.09 W/(m K) in the plane of a and b, and 1.81 along c.", "The heat capacity is 2.90 MJ/(m³ K). In displacements as large as classical thermal motion's, the cubic forces are 20% of the harmonic ones. The strongest bonds set that figure, which says little of a loosely held atom. Over all the modes, most of which carry little heat, the phonons' widths are on average 9.9% of their frequencies, and would be 6.5% without four-phonon scattering. Four-phonon collisions make 20% of the scattering of those that carry the heat.", "Half of the heat is carried by phonons below 61 cm⁻¹, and nine tenths below 279, in a spectrum that reaches 746 and whose widest gap runs from 511 to 595. Half is carried by free paths of over 12 nm, in modes that hold 0.41% of the heat capacity. Half is carried by phonons that are faster than 3.6 km/s, and half by those that live longer than 3.2 ps. These medians follow whichever modes still carry the heat, so more scattering can raise them.", "By frequency, in steps of 50 cm⁻¹ from zero, the shares of the heat are 31, 39, 7, 7, 5, 3, 2, 1 and 2%, with 4% above 450. By branch, counted from the lowest at each wavevector, the first 6 carry 15, 32, 26, 1, 1 and 3%, and the other 24 together 22%.", "These are the 8 modes with the largest shares of the heat on this mesh of 1,215 wavevectors, each with its number of equivalent wavevectors, its frequency, speed and lifetime, and their joint share: branch 3 at q = (1/9, 0, 0), ×6, 53 cm⁻¹, 6.9 km/s, 5.2 ps, 6.1%; branch 2 at q = (1/9, 0, 0), ×6, 31 cm⁻¹, 4.2 km/s, 13 ps, 5.6%; branch 3 at q = (0, 0, 1/5), ×2, 32 cm⁻¹, 6.5 km/s, 26 ps, 5.4%; branch 3 at q = (0, 1/9, 1/5), ×6, 61 cm⁻¹, 6.5 km/s, 4.3 ps, 3.6%; branch 2 at q = (1/9, 0, 1/5), ×6, 37 cm⁻¹, 4.2 km/s, 10 ps, 3.5%; branch 1 at q = (1/9, 0, 1/5), ×6, 35 cm⁻¹, 4.2 km/s, 7.7 ps, 2.7%; branch 3 at q = (1/9, 0, 1/5), ×6, 57 cm⁻¹, 6.3 km/s, 3.5 ps, 2.7%; branch 2 at q = (0, 1/9, 1/5), ×6, 34 cm⁻¹, 3.8 km/s, 9.3 ps, 2.6%. The modes nearest Γ also stand for the longer waves that the mesh misses, so their shares, and those of the lowest frequencies, depend on the mesh. The four-phonon rates are sampled at random, so the lifetime and share of a mode that is scattered mostly that way can be far off.", "It would be 20% higher without four-phonon scattering, the same with one isotope of each element, and the same by relaxation times, which treat every collision as resisting the flow. Tunnelling between modes gives 36% of it, or 0.73 W/(m K), which is left out of the shares of the heat above. Our own correction for the longest sound waves, which phono3py's mesh samples poorly, gives 9% of the conductivity. In grains of 100 nm, whose walls scatter every phonon, it is 1.77 W/(m K), or 88% as much. That includes 0.73 W/(m K) of tunnelling, which was calculated again with the walls' scattering added to the modes' widths. Of the heat in those grains, tunnelling aside, half is carried below 73 cm⁻¹ and nine tenths below 311, and the lowest three branches carry 67%. With tunnelling, the conductivity within such a grain is 1.89 W/(m K) along a, 1.89 along b and 1.54 along c. Tunnelling isn't calculated again for the mean values without four-phonon scattering and with one isotope of each element, but is held at 0.73 W/(m K).", "By the fitted force constants, the lowest optical mode at Γ is 135 cm⁻¹, with 79% of its kinetic energy on O and 21% on Ca (21% on Ca2); and the lowest mode of the waves that double the cell, at q = (0, 0, 3/2), is 79 cm⁻¹, with 66% of its kinetic energy on O and 34% on Ca (26% on Ca2). A mode can be low because its atoms are heavy, so these shares needn't show which atom is held most loosely.", "At 600 K its phonons are strongly damped. Heat then also shifts their frequencies, which is left out, and can change the value by a third or more.", "A separate calculation of its harmonic spectrum, by frozen waves, found no imaginary mode at its own wavevectors.", "The remaining notes are on the crystal's structure and ground state.", "The crystal lies 30 meV per atom above another structure of this formula, one built by analogy with a form of Mg₃TeO₆, in space group R-3 too but with its atoms arranged differently.", "Another structure of this formula, one from the Materials Project in space group P2_1/c, lies 28 meV per atom below the crystal."]}, "run_times": {"this_property": ["Drawing of randomly displaced supercells: 2 s on 4 vCPUs (Intel Xeon).", "r²SCAN single point, 112 runs: from 10 s (30 atoms, 9 k-points) to 46 s (40 atoms, 12 k-points) on 4 vCPUs, summing to 49 min.", "r²SCAN single point, 34 runs (50 atoms): from 4 s to 18 s (both of those: 9 k-points) on 16 vCPUs, summing to 3.9 min.", "r²SCAN DFPT permittivity and Born charges with their ground state (10 atoms, 4×4×4 k-mesh, further k-points of its own for the field's response): 7 s on 16 vCPUs (AMD EPYC).", "phono3py and FourPhonon, phonon Boltzmann transport with three-phonon scattering and randomly sampled four-phonon processes, after a fit of force constants to given forces (10 atoms, 1,215 three-phonon q-points): 4.8 min on 16 vCPUs (Intel Xeon).", "Together these used 5.6 vCPU-hours."]}}